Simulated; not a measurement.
{"title": "The resistivity that dilute N adds to PtAl", "method": "Plane-wave PAW DFT in our DFT code, at 570 eV with a Fermi–Dirac smearing of 0.1 eV. In a small cell of 64 sites, r²SCAN relaxed each defect from one or more shaken starts with no symmetry, and the lowest end was searched for lower electronic and magnetic states in each functional but LAK, which is run without spin, and only where r²SCAN finds no moment. A moment that gains under 0.01 eV is dropped. That form, and up to two within 0.2 eV of it, were then relaxed with their symmetry held in a large cell of 216 sites at the crystal's own lattice, which chose between them. The resistivity is that of a lone defect in the infinite metal, to all orders in the large cell's self-consistent potential (on 3×3×3 k-points), and is averaged over its equivalent sites and orientations. One at.% is one defect for each 100 of the crystal's atoms. At the Al site, a separate search in that small cell began with the guest in holes beside the empty site, or in the place of an unlike neighbour that had moved onto it. A few of its lowest new ends were further starts, and were ranked in the large cell too. One is taken if it's lower by about 0.02 eV or more. At the Al site, a lower form of another sort, with the guest well off that site or a host atom off its own, is given separately, as a pair. Its gain is from the final runs, while the energies of the next lowest ends are the relaxations', so the two can differ. PBEsol, RPBE and LAK take the same structure, scaled to their own volume of the crystal. It's the cold, dilute limit, with no phonons, clusters or Kondo effect, and with no spin–orbit coupling unless that is named.", "our tests": "In our r²SCAN tests on about ten symmetric defects in six good metals, a denser mesh or a smearing of 0.04 eV changed the resistivity by at most 2%, and a cell of half the size by at most 4% (or 5% for one very weak scatterer). On 28 impurities' places, about twice as many fresh starts of the same kinds found nothing lower by more than about 0.01 eV, but other kinds of start often did. The functionals' spread is no bound on the error. Every guest between the sites also had a separate search, which began with it in a host atom's place. That found a lower form for about one in twelve, all in compounds, and their records give that form or tell of it. About half of all the guests between the sites also had a wider search in VASP, which led to a form lower than ours for about 4% of them, so some of the rest probably have one too. Where H, B, C, N, O, F, P, S, Cl or Ar stands for a host atom, it was also searched from farther off that site. That found a lower form or pair at about one site in five, as their records say. Other guests had that search only in a few roomy hosts. About 600 of the searched sites also had a wider search in VASP, which led to a still lower form or pair at about 4% of them, so some of the rest probably have one too.", "lab check": "This method passed its lab check on elemental metals. The main method differed from the measured residual resistivities of 67 solutes and vacancies, in 12 elemental metals, by 30% on average, where our limit for passing is 35%. The 6 vacancies were off by a factor of 1.6 on average (5 too high), and the 12 solutes in cobalt by a factor of 1.6 on average (11 too low). The worst was a magnetic solute, too low by a factor of 4.9 in r²SCAN, but within a quarter in three other functionals. The main method differed from 6 less certain values, among them Ru's only two, by a factor of 2.3 on average. We found no measurement for Rh, Ir or a compound.", "host": {"formula": "PtAl", "structure": "B20", "space group": "P2_13 (198)", "a, b and c in r²SCAN, Å": [4.88, 4.88, 4.88]}, "defects": [{"defect": "N between the sites", "the added resistivity in the dilute limit, in µΩ·cm per at.%, as a mean over directions": {"r²SCAN": 142.0, "PBEsol": 140.0, "RPBE": 92.3, "LAK": 148.0}, "the methods' range, as % of their mean": 43, "that resistivity from the small cell, in r²SCAN": {"relaxed": 132.0, "relaxed, with spin–orbit coupling": 135.0}, "the relaxed defect, in r²SCAN": {"nearest atoms' distances from it, Å (and those of their sites in the perfect crystal)": ["1 Al at 1.81 (1.56)", "1 Al at 1.82 (1.64)", "1 Pt at 2.05 (1.73)", "1 Pt at 2.08 (1.88)"], "largest move of a host atom, Å": 0.33, "swelling of the crystal at a fixed number of sites, Å³, from the stress": 11.9, "Bader charge, e": -1.69, "host atoms' median Bader charges, e": {"Al": 2.21, "Pt": -2.21}}, "search": {"starts": 7, "of which ended in this form": 7}, "doubts": ["Some of these results are doubtful; see the notes after them."], "notes_on_the_results": {"doubts": ["Defects add very much in this crystal, as they do in semimetals. The value is only the slope at vanishing concentration, with the pure, cold crystal's Fermi level. A whole at.% would shift and blur the bands, and may add far less, as it may at room temperature.", "In r²SCAN, PBEsol and LAK the program warns that the defect's disturbance fills the supercell."]}}, {"defect": "N bound to a vacancy on the Al site", "the added resistivity in the dilute limit, in µΩ·cm per at.%, as a mean over directions": {"r²SCAN": 126.0, "PBEsol": 120.0, "RPBE": 114.0, "LAK": 137.0}, "the methods' range, as % of their mean": 19, "that resistivity from the small cell, in r²SCAN": {"relaxed": 140.0, "with the host's atoms left on their sites": 130.0, "relaxed, with spin–orbit coupling": 162.0}, "the relaxed defect, in r²SCAN": {"nearest atoms' distances from it, Å (and those of their sites in the perfect crystal)": ["2 Al at 1.93 (1.91)", "1 Pt at 2.14 (2.09)", "1 Pt at 2.17 (2.09)", "1 Pt at 2.20 (2.09)"], "largest move of a host atom, Å": 0.2, "distance from the site's middle, Å": 1.91, "swelling of the crystal at a fixed number of sites, Å³, from the stress": 2.3, "Bader charge, e": -1.49, "host atoms' median Bader charges, e": {"Al": 2.21, "Pt": -2.21}}, "search": {"starts": 10, "of which ended in this form": 1, "next lowest ends, in r²SCAN": [{"eV higher, in the large cell": 0.03, "nearest atoms": {"Al": 1, "Pt": 3}, "shortest distance, Å": 1.86}, {"eV higher, in the large cell": 0.13, "nearest atoms": {"Al": 1, "Pt": 3}, "shortest distance, Å": 1.82}, {"eV higher, in the small cell": 0.44, "nearest atoms": {"Pt": 3}, "shortest distance, Å": 2.12}]}, "doubts": ["Some of these results are doubtful; see the notes after them."], "notes_on_the_results": {"doubts": ["Defects add very much in this crystal, as they do in semimetals. The value is only the slope at vanishing concentration, with the pure, cold crystal's Fermi level. A whole at.% would shift and blur the bands, and may add far less, as it may at room temperature.", "Spin–orbit coupling, which these values lack, raises the small cell's by 16%.", "In r²SCAN it's only metastable, since the same atoms are 0.37 eV lower as a pair: N near the Al site, with its atom gone and one or more others displaced.", "Another form lies within 0.04 eV, and may be the real one."]}}, {"defect": "N bound to a vacancy on the Pt site", "the added resistivity in the dilute limit, in µΩ·cm per at.%, as a mean over directions": {"r²SCAN": 188.0, "PBEsol": 183.0, "RPBE": 139.0, "LAK": 200.0}, "the methods' range, as % of their mean": 34, "that resistivity from the small cell, in r²SCAN": {"relaxed": 190.0, "with the host's atoms left on their sites": 177.0, "relaxed, with spin–orbit coupling": 205.0}, "the relaxed defect, in r²SCAN": {"nearest atoms' distances from it, Å (and those of their sites in the perfect crystal)": ["1 Al at 1.88 (1.71)", "1 Al at 1.91 (2.83)", "1 Al at 1.98 (2.12)", "1 Al at 1.98 (2.19)"], "largest move of a host atom, Å": 0.96, "distance from the site's middle, Å": 1.04, "swelling of the crystal at a fixed number of sites, Å³, from the stress": -0.1, "Bader charge, e": -2.33, "host atoms' median Bader charges, e": {"Al": 2.21, "Pt": -2.21}}, "search": {"starts": 7, "of which ended in this form": 5, "next lowest ends, in r²SCAN": [{"eV higher, in the small cell": 0.38, "nearest atoms": {"Al": 4}, "shortest distance, Å": 1.89}, {"eV higher, in the small cell": 1.52, "nearest atoms": {"Al": 3}, "shortest distance, Å": 1.83}]}, "doubts": ["Some of these results are doubtful; see the notes after them."], "notes_on_the_results": {"doubts": ["Defects add very much in this crystal, as they do in semimetals. The value is only the slope at vanishing concentration, with the pure, cold crystal's Fermi level. A whole at.% would shift and blur the bands, and may add far less, as it may at room temperature.", "A host atom has moved 0.96 Å from its site, so the name says only how the defect began, and the method is less reliable for it."]}}], "lower pairs": [{"defect": "N near the Al site, with its atom gone and one or more others displaced", "the added resistivity in the dilute limit, in µΩ·cm per at.%, as a mean over directions": {"r²SCAN": 192.0, "PBEsol": 192.0, "RPBE": 185.0, "LAK": 199.0}, "the methods' range, as % of their mean": 7, "its energy less that of N bound to a vacancy on the Al site, which has the same atoms, eV": {"r²SCAN": -0.37, "PBEsol": -0.34, "RPBE": -0.38}, "that resistivity from the small cell, in r²SCAN": {"relaxed": 159.0, "relaxed, with spin–orbit coupling": 229.0}, "the relaxed defect, in r²SCAN": {"nearest atoms' distances from it, Å (and those of their sites in the perfect crystal)": ["1 Al at 1.88 (2.86)", "1 Al at 1.90 (1.76)", "1 Al at 1.97 (2.15)", "1 Al at 1.98 (2.12)"], "largest move of a host atom, Å": 2.55, "distance from the site's middle, Å": 3.61, "its distance from the nearest site, which is Pt's, Å": 1.01, "host atoms that moved over 1 Å": ["Al by 1.11 Å, to 1.11 Å from the nearest site, which is its own", "Pt by 2.55 Å, to 0.10 Å from the nearest site, which is Al's"], "swelling of the crystal at a fixed number of sites, Å³, from the stress": 3.1, "Bader charge, e": -2.34, "host atoms' median Bader charges, e": {"Al": 2.21, "Pt": -2.2}}, "search": {"starts": 12, "of which ended in this form": 1, "next lowest ends, in r²SCAN": [{"eV higher, in the large cell": 0.15, "nearest atoms": {"Al": 4}, "shortest distance, Å": 1.88}, {"eV higher, in the large cell": 0.48, "nearest atoms": {"Al": 2, "Pt": 3}, "shortest distance, Å": 1.93}]}, "doubts": ["Some of these results are doubtful; see the notes after them."], "notes_on_the_results": {"doubts": ["Defects add very much in this crystal, as they do in semimetals. The value is only the slope at vanishing concentration, with the pure, cold crystal's Fermi level. A whole at.% would shift and blur the bands, and may add far less, as it may at room temperature.", "The small cell's value is 17% lower, so the large one's may not have converged.", "A host atom has moved 2.55 Å from its site, so the method is less reliable for it.", "Spin–orbit coupling, which these values lack, raises the small cell's by 44%."]}}], "where it sits": {"about": "Each place's energy over the lowest one's, in eV, with any host atom that it replaces returned to the crystal. Vibrations are left out, and this doesn't say how much dissolves. Those of the lower pairs that have a displaced host atom are left out of all this, and can be the lowest near a bound. The energies depend on the host's chemical potentials, and are given at the two outer bounds, where one of its own point defects costs nothing. A compound that forms a second phase first can stop an eV or more short of either. A functional is left out if those defects lack it, or if in it they would form by themselves. A place that is lowest at both bounds is lowest at any composition, and otherwise these don't settle it. From the small cell to the large one, the difference between the host's two chemical potentials moves in r²SCAN by about 0.3 eV at the bound that is rich in Al, so these energies may not have converged.", "at the bound that is rich in Pt": {"between the sites": {"r²SCAN": 0.0, "PBEsol": 0.0, "RPBE": 0.0}, "bound to a vacancy on the Al site": {"r²SCAN": 0.53, "PBEsol": 0.6, "RPBE": 0.49}, "bound to a vacancy on the Pt site": {"r²SCAN": 0.88, "RPBE": 0.76}}, "at the bound that is rich in Al": {"bound to a vacancy on the Al site": {"r²SCAN": 3.6, "PBEsol": 3.46, "RPBE": 3.27}, "bound to a vacancy on the Pt site": {"r²SCAN": 0.0, "PBEsol": 0.0, "RPBE": 0.0}}, "halfway between those": {"between the sites": {"r²SCAN": 0.11, "PBEsol": 0.0, "RPBE": 0.12}, "bound to a vacancy on the Al site": {"r²SCAN": 1.62, "PBEsol": 1.56, "RPBE": 1.5}, "bound to a vacancy on the Pt site": {"r²SCAN": 0.0, "PBEsol": 0.0, "RPBE": 0.0}}}, "series": ["The resistivity of N between the sites in conductors for wiring (those whose own defects typically add over 60 µΩ·cm per at.%)", "The resistivity of foreign atoms between the sites of PtAl", "The resistivity of N in place of an atom in conductors for wiring (those whose own defects typically add over 60 µΩ·cm per at.%)", "The resistivity of foreign atoms on the Al site of PtAl", "The resistivity of foreign atoms on the Pt site of PtAl", "The resistivity of N paired with a vacancy or a displaced atom in conductors for wiring (those whose own defects typically add over 60 µΩ·cm per at.%)"], "structures, in r²SCAN": {"crystal": {"primitive vectors, Å": [[4.8798, 0.0, 0.0], [0.0, 4.8798, 0.0], [0.0, 0.0, 4.8798]], "atoms, Å": ["Al 4.1192 4.1192 4.1192", "Al 3.2006 0.7606 1.6793", "Al 1.6793 3.2006 0.7606", "Al 0.7606 1.6793 3.2006", "Pt 0.756 0.756 0.756", "Pt 1.684 4.1239 3.1959", "Pt 3.1959 1.684 4.1239", "Pt 4.1239 3.1959 1.684"], "supercell, in primitive vectors": [[3, 0, 0], [0, 3, 0], [0, 0, 3]]}, "N between the sites": {"place in the crystal, Å": [-0.211, 0.777, 4.019], "nearest atoms, from there": ["N 0 0 0", "Al 1.17 0.947 -1.012", "Al -0.547 -1.73 0.07", "Pt -1.693 1.149 0.088", "Pt 1.046 -0.075 1.791", "Pt 2.018 -1.657 -0.848", "Al -1.468 -0.007 -2.367", "Al -1.504 0.014 2.555", "Pt -0.551 2.436 -2.342", "Pt 0.99 -0.044 -3.299", "Al -0.563 3.399 0.085", "Pt -2.988 -1.522 -0.843", "Pt -0.549 -2.48 -2.363", "Al 1.898 2.41 1.648", "Pt 3.43 0.883 0.13", "Pt -0.544 2.419 2.55", "Pt -0.557 -2.438 2.533", "Al 1.918 -2.514 1.655", "Pt 1.888 3.339 -0.803", "Al -3.984 0.899 -0.844", "Al 3.45 -0.046 -2.349", "Al -2.985 -2.44 1.606", "Al 0.979 -4.019 -0.83", "Pt -3.925 -0.028 1.628", "Al -3.045 2.482 1.663", "Pt -1.49 -4.035 0.093"]}, "N bound to a vacancy on the Al site": {"place in the crystal, Å": [4.119, 4.119, 4.119], "nearest atoms, from there": ["N 0.872 -1.573 0.652", "Pt -2.44 0.007 -0.899", "Pt 1.49 1.546 1.496", "Pt -0.918 2.476 0.04", "Pt 0.011 -0.918 -2.478", "Pt -0.961 -2.477 0.017", "Pt -0.075 -0.934 2.501", "Pt 2.573 0.122 -1.019", "Al -0.893 1.485 -2.364", "Al 2.457 -0.795 1.423", "Al 1.483 2.416 -0.903", "Al -0.916 1.506 2.398", "Al 1.609 -2.32 -0.966", "Al -2.451 -0.891 1.495", "Pt -3.365 1.519 1.513", "Pt 1.508 1.523 -3.368", "Pt 1.513 -3.445 1.621", "Al -2.433 -0.905 -3.332", "Al -3.334 2.433 -0.921", "Al -0.916 -3.34 -2.445", "Al -3.36 -2.42 -0.925", "Al 2.448 -0.897 -3.376", "Al -0.97 -3.405 2.492", "Pt 2.43 -0.015 3.916", "Pt 0.004 3.955 -2.436", "Pt -2.433 0.009 3.961", "Pt 0.004 3.961 2.454"]}, "N bound to a vacancy on the Pt site": {"place in the crystal, Å": [0.756, 0.756, 0.756], "nearest atoms, from there": ["N 0.805 0.337 0.572", "Al 0.718 -1.496 0.029", "Al 0.895 2.248 0.069", "Al 0.106 0.866 2.347", "Al -2.423 -0.026 0.847", "Al -0.03 0.864 -2.458", "Al -1.516 -1.484 -1.516", "Al 2.603 0.098 1.073", "Pt -1.465 -2.411 0.907", "Pt -2.415 0.918 -1.506", "Pt 0.923 -1.478 -2.456", "Pt -1.557 2.45 0.941", "Pt 2.505 0.933 -1.586", "Pt 0.943 -1.599 2.608", "Al -1.509 3.322 -1.497", "Al 3.338 -1.511 -1.515", "Al -1.512 -1.532 3.344", "Pt 3.256 -2.388 0.904", "Pt 0.915 3.28 -2.392", "Pt -2.391 0.899 3.288", "Pt 0.944 3.334 2.42", "Pt 3.424 2.492 0.932", "Pt 2.503 0.956 3.443", "Al -0.001 -3.933 -2.397", "Al 0.004 -3.968 2.403", "Al -3.958 -2.438 -0.004", "Al -3.964 2.439 -0.008"]}, "N near the Al site, with its atom gone and one or more others displaced": {"place of the site that lost its atom, Å": [4.119, 4.119, 4.119], "nearest atoms, from there": ["Pt 0.022 0.09 0.022", "Al 2.032 0.112 1.486", "Pt -0.947 -2.518 -0.006", "Pt -0.016 -0.953 -2.53", "Pt -2.551 -0.011 -0.959", "Pt 0.034 -0.975 2.579", "Pt 2.598 0.031 -1.004", "Pt -0.999 2.609 0.002", "Al -0.89 1.469 2.263", "Al 1.441 2.289 -0.905", "Al 1.48 -2.32 -0.842", "Al -2.368 -0.9 1.465", "Al -0.913 1.47 -2.379", "N 2.282 1.885 2.067", "Pt -3.379 1.523 1.486", "Pt 1.517 1.492 -3.386", "Pt 1.492 -3.408 1.501", "Al -0.922 -3.372 -2.448", "Al -0.927 -3.382 2.434", "Al -3.378 -2.452 -0.923", "Al -2.458 -0.926 -3.377", "Al 2.433 -0.952 -3.394", "Al -3.388 2.446 -0.948", "Pt 3.903 -2.412 0.042", "Pt -2.44 0.015 3.928", "Pt 0.01 3.937 -2.449", "Pt -0.039 3.999 2.476", "Pt 4.042 2.462 -0.045", "Al 2.41 3.794 1.586", "Pt 2.478 -0.07 4.108", "Al 1.615 2.39 3.866", "Al 4.087 1.589 2.562"]}}, "run_times": ["r²SCAN relaxation of the perfect crystal in our DFT code (8 atoms): 20 s on 8 vCPUs (Intel Xeon).", "r²SCAN relaxations from several starts, without symmetry, in our DFT code, 5 runs (64 to 65 atoms): 222 to 2,258 s each on 16 vCPUs (AMD EPYC, Intel Xeon 6975P-C).", "r²SCAN search for lower electronic states in our DFT code, 4 runs (64 to 65 atoms): 311 to 1,082 s each on 16 vCPUs (AMD EPYC, AMD EPYC 9755, Intel Xeon 6975P-C, Intel Xeon Platinum 8259CL).", "PBEsol stresses of the perfect crystal, for its volume, in our DFT code (8 atoms): 42 s on 8 vCPUs (AMD EPYC).", "PBEsol search for lower electronic states in our DFT code, 4 runs (64 to 65 atoms): 328 to 652 s each on 16 vCPUs (Intel Xeon, Intel Xeon 6975P-C).", "RPBE stresses of the perfect crystal, for its volume, in our DFT code (8 atoms): 42 s on 8 vCPUs (AMD EPYC).", "RPBE search for lower electronic states in our DFT code, 4 runs (64 to 65 atoms): 215 to 442 s each on 16 vCPUs (AMD EPYC, AMD EPYC 9755, Intel Xeon).", "r²SCAN relaxation in our DFT code, in which at least one calculation stopped for want of memory, 7 runs: 268 to 2,513 s each on 16 vCPUs (AMD EPYC, Intel Xeon, Intel Xeon 6975P-C).", "r²SCAN relaxation in our DFT code, 7 runs (216 to 217 atoms): 33 to 46 s each on one H100.", "r²SCAN residual resistivity in our DFT code, 10 runs (64 to 217 atoms): 347 to 3,488 s each on 16 vCPUs (AMD EPYC, Intel Xeon, Intel Xeon 6975P-C).", "PBEsol residual resistivity in our DFT code, in which at least one calculation stopped for want of memory, 3 runs: 391 to 1,259 s each on 16 vCPUs (Intel Xeon).", "PBEsol residual resistivity in our DFT code, 3 runs (216 to 217 atoms): 36 to 69 s each on one H100.", "RPBE residual resistivity in our DFT code, in which at least one calculation stopped for want of memory, 3 runs: 493 to 689 s each on 16 vCPUs (Intel Xeon, Intel Xeon 6975P-C).", "RPBE residual resistivity in our DFT code, 3 runs (216 to 217 atoms): 38 to 43 s each on one H100.", "LAK stresses of the perfect crystal, for its volume, in our DFT code (8 atoms): 61 s on 8 vCPUs (AMD EPYC).", "LAK residual resistivity in our DFT code, in which at least one calculation stopped for want of memory, 4 runs: 477 to 841 s each on 16 vCPUs (AMD EPYC, AMD EPYC 9755, Intel Xeon).", "LAK residual resistivity in our DFT code, 4 runs (216 to 217 atoms): 41 to 46 s each on one H100.", "r²SCAN+SOC residual resistivity in our DFT code, in which at least one calculation stopped for want of memory, 4 runs: 77 to 265 s each on 16 vCPUs (AMD EPYC 9R45, Intel Xeon).", "r²SCAN+SOC residual resistivity in our DFT code, 4 runs (64 to 65 atoms): 46 to 57 s each on one H100.", "r²SCAN single point on the perfect supercell in our DFT code, 2 runs (64 to 216 atoms): 20 to 72 s each on 16 vCPUs (AMD EPYC).", "PBEsol single point on the perfect supercell in our DFT code (216 atoms): 52 s on 16 vCPUs (AMD EPYC).", "RPBE single point on the perfect supercell in our DFT code (216 atoms): 52 s on 16 vCPUs (AMD EPYC).", "r²SCAN stresses of the perfect crystal, for its volume, in our DFT code (8 atoms): 42 s on 8 vCPUs (AMD EPYC).", "PBEsol residual resistivity in our DFT code (216 atoms): 1,910 s on 16 vCPUs (Intel Xeon).", "RPBE residual resistivity in our DFT code (216 atoms): 1,910 s on 16 vCPUs (Intel Xeon)."]}